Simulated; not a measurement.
{"formula": "Ce3PuO8", "space_group": "R-3m", "property": "magnetic ground state among collinear orders", "method": {"name": "r²SCAN+U (U = 1 eV on Ce and 1 eV on Pu)", "program": "dft", "known_error": "Our tests don't give its error for the magnetic order of a compound of Np or Pu, and it can choose the wrong order, or give one to a crystal that really has none."}, "notes": ["The moments are spins alone, and a site's is that within a sphere whose radius is about 0.4 of its atom's shortest bond.", "The values with spin–orbit coupling rest on a further run, with no atom moved and the spins started along c. All the others leave it out. A small change in an actinide's spin doesn't show that the coupling matters little.", "The moments on plutonium are the spins alone, without the orbital moment, which opposes the spin and is usually as large or larger. The real moments on plutonium, and their order, may be quite different, or they may vanish.", "In our tests on UO₂, CeO₂ and CeF₃, the gap in r²SCAN+U was about 1 to 3 eV too narrow (against the measured gaps in Chen and Kaltsoyannis, J. Phys. Chem. C 126, 11426, 2022; Lukens et al., Chemical Science, 2023; and Itoh et al., Journal of Luminescence, 2009).", "With spin–orbit coupling a gap in r²SCAN+U is usually too narrow, so it needn't be nearer the real one than the gap without."], "caution": "Some of these results are doubtful; see the notes after them.", "structure": {"cell": {"a": 3.836, "c": 37.72}, "sites": [["Ce", "3a", 0, 0, 0], ["Ce", "6c", 0, 0, 0.2499], ["Pu", "3b", 0, 0, 0.5], ["O", "6c", 0, 0, 0.0626], ["O", "6c", 0, 0, 0.1866], ["O", "6c", 0, 0, 0.3124], ["O", "6c", 0, 0, 0.4377]], "relaxed_in": "r²SCAN+U (U = 1 eV on Ce and 1 eV on Pu)", "starting_structure": "a guess, made by putting other elements into another crystal's structure, and relaxing or resizing it with learned potentials"}, "values": {"magnetic_order": "ferromagnetic", "kind_of_order_is_decided_in_this_method": false, "net_moment_μB_per_formula_unit": 4.0, "magnetisation_T": 0.29, "site_moments_μB": {"Pu": 3.65}, "with_spin_orbit": {"sizes_of_spin_moments_μB": {"Pu": 3.49}, "net_spin_moment_μB_per_formula_unit": 3.85}, "without_it_on_the_same_k_points": {"sizes_of_spin_moments_μB": {"Pu": 3.65}, "net_spin_moment_μB_per_formula_unit": 4.0}, "list_of_orders": [{"order": "spins opposed in none of the Pu–Pu pairs at 3.84 Å, none at 6.64 Å and all at 12.77 Å", "energy_meV_per_magnetic_atom": 0.0}, {"order": "parallel spins", "energy_meV_per_magnetic_atom": 0}, {"order": "spins opposed in 1/3 of the Pu–Pu pairs at 3.84 Å, 2/3 at 6.64 Å and 1/6 at 12.77 Å", "energy_meV_per_magnetic_atom": 4.6}, {"order": "spins opposed in 2/3 of the Pu–Pu pairs at 3.84 Å, 2/3 at 6.64 Å and 1/3 at 12.77 Å", "energy_meV_per_magnetic_atom": 8.8}]}, "ground_state": {"method": "r²SCAN+U", "program": "dft", "energy_above_hull_meV_per_atom": 0}, "notes_on_the_results": {"notes": ["By their coarse meshes of k-points, the list's energies can be several meV off.", "The magnetic order is undecided, since the lowest states are too close to rank with confidence. One of them has opposed spins and no net moment, and the values are for another.", "This is the lowest state found from six collinear starts. The list's distances and energies, per Pu, are from rougher runs with fewer k-points, on the structure relaxed from parallel spins. With the full k-points, and relaxed only where that promised a gain, the best other state lies within 0.1 meV per Pu of it. The list leaves out further states, from +8.9 up.", "The electrons with a U may settle in several states, and this is the lowest that a search found in this cell. A run that starts from free atoms' orbitals, with high parallel spins, ends instead in a metal. That lies 33 meV per atom above the lowest state that a search of the orbitals finds, with both on a starting guess that a learned potential had relaxed and DFT hadn't."]}}